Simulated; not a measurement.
{"series": "Ru on Pb's site in different crystals", "what_changes": "the host, in order of its band gap", "about": "These values are gathered from the members' own records, and the series may have further members that aren't given here. A pair of members is compared in the methods that have both. The methods disagree on it if two put it in opposite orders, each by more than any stated margin, and it's otherwise too close to tell if one is within that margin. Signs are counted likewise. A percentage is null where the mean size is within the margin. Agreement between methods doesn't show that they're right.", "quantities": [{"quantity": "the donor level, at which it stops being positive, in eV below the conduction-band bottom", "methods_and_checks": ["Each member is one guest atom in a supercell at one k-point, corrected for the cell's size, and usually by a larger cell in r²SCAN, which in narrow gaps has four. With VASP its structures were searched for in PBEsol and relaxed in r²SCAN, with rVV10 where that is named. The hybrids HSE06 and DD-RSH-CAM, in our DFT code, start mainly from those and from each other's, and r²SCAN's levels are set against HSE06's band edges, so the three aren't independent. Spin–orbit coupling is left out. Where an element has several sites, members may be on different ones. A value that isn't settled is left out, and the members' own records have further doubts. On 104 measured levels r²SCAN was 14% of the gap off on average, which passed our mark. It missed on 3d metals on a site and in Ge. On 105 measured levels HSE06 was 13% of the gap off on average, which passed our mark. It missed on 3d metals on a site, on interstitials and in Ge. On 98 measured levels DD-RSH-CAM was 16% of the gap off on average, which passed our mark. It missed on 3d metals on a site, on interstitials, in Ge, on single acceptors, on interstitial hydrogen and on 3d metals. The tests of the method as it's run here weren't blind: the calculation, and our rules for which values count, were refined after results on those cases had been seen, though nothing was fitted to them. In earlier blind tests against measurement, all three passed our mark on hydrogen and missed it on single donors, and r²SCAN passed it on 3d metals and missed it on single acceptors. A level in the gap is never negative, so the tally of signs says nothing here."], "members": [{"member": "PbSe (Fm-3m)", "r²SCAN+rVV10": 0.22, "HSE06": 0.31, "DD-RSH-CAM": 0.26}, {"member": "PbS (Fm-3m)", "r²SCAN+rVV10": 0.23, "HSE06": 0.32, "DD-RSH-CAM": 0.24}, {"member": "PbTiO3 (P4mm)", "r²SCAN": 1.56, "HSE06": 1.55, "DD-RSH-CAM": 1.98}], "agreement": {"margin": 0.05, "all methods": {"on_each_member's_sign": {"agree": 3, "disagree": 0}, "on_each_pair's_order": {"agree": 2, "disagree": 0, "too_close_to_tell": 1}}, "DD-RSH-CAM against HSE06": {"on_each_member's_sign": {"agree": 3, "disagree": 0}, "on_each_pair's_order": {"agree": 2, "disagree": 0, "too_close_to_tell": 1}, "mean_difference": 0.1, "mean_absolute_difference_as_percent_of_the_mean_size": 25.7, "mean_absolute_difference_in_changes_between_members_as_percent_of_their_mean_size": 41.1}, "r²SCAN+rVV10 against HSE06": {"on_each_member's_sign": {"agree": 2, "disagree": 0}, "on_each_pair's_order": {"agree": 0, "disagree": 0, "too_close_to_tell": 1}, "mean_difference": -0.09, "mean_absolute_difference_as_percent_of_the_mean_size": 28.6, "mean_absolute_difference_in_changes_between_members_as_percent_of_their_mean_size": null}}}, {"quantity": "formation energy from the elements at 0 K, with the Fermi level in mid-gap, in eV", "methods_and_checks": ["The guest comes from its element at 0 K, and any atom that it replaces returns to its own, so no compound limits their chemical potentials. The Fermi level is in the middle of HSE06's gap, and each method has its own lowest charge there. The elements have r²SCAN's structures and magnetic orders in each method, but for weak moments and moves worth under 0.05 eV, and any change that r²SCAN found in a larger supercell is added in each. Unless it's noted otherwise, the r²SCAN and rev-vdW-DF2 values are VASP's, shifted by our DFT code's difference from it on single points in r²SCAN. The HSE06 value comes from the same code and supercells as its levels, with no dispersion forces. The rev-vdW-DF2 value comes from single points in VASP on r²SCAN's structures and spins, at each charge within 0.5 eV of the lowest in r²SCAN. HSE06's and rev-vdW-DF2's formation energies haven't been checked against measurements."], "members": [{"member": "PbSe (Fm-3m)", "note": "HSE06's value rests on elemental Ru, and a hybrid is poorly suited to a metal with partly filled d bands.", "r²SCAN+rVV10": 2.78, "HSE06": 2.04, "rev-vdW-DF2": 2.75}, {"member": "PbS (Fm-3m)", "note": "HSE06's value rests on elemental Ru, and a hybrid is poorly suited to a metal with partly filled d bands.", "r²SCAN+rVV10": 2.49, "HSE06": 1.77, "rev-vdW-DF2": 2.58}, {"member": "PbTiO3 (P4mm)", "note": "The charge in mid-gap is 0 in r²SCAN, +1 in HSE06, 0 in rev-vdW-DF2. HSE06's value rests on elemental Ru, and a hybrid is poorly suited to a metal with partly filled d bands.", "r²SCAN": 3.08, "HSE06": 2.31, "rev-vdW-DF2": 3.47}], "agreement": {"margin": 0.1, "all methods": {"on_each_member's_sign": {"agree": 3, "disagree": 0}, "on_each_pair's_order": {"agree": 3, "disagree": 0}}, "rev-vdW-DF2 against HSE06": {"on_each_member's_sign": {"agree": 3, "disagree": 0}, "on_each_pair's_order": {"agree": 3, "disagree": 0}, "mean_difference": 0.893, "mean_absolute_difference_as_percent_of_the_mean_size": 43.8, "mean_absolute_difference_in_changes_between_members_as_percent_of_their_mean_size": 83.3}, "r²SCAN+rVV10 against HSE06": {"on_each_member's_sign": {"agree": 2, "disagree": 0}, "on_each_pair's_order": {"agree": 1, "disagree": 0}, "mean_difference": 0.73, "mean_absolute_difference_as_percent_of_the_mean_size": 38.3, "mean_absolute_difference_in_changes_between_members_as_percent_of_their_mean_size": 7.4}}}]}